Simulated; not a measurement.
{"formula": "GaHf4Se8", "space_group": "R-3m", "property": "orbital make-up of the electronic states", "method": {"name": "r²SCAN+rVV10, with Löwdin's projections of the states", "program": "our DFT code", "known_error": "In our tests on 61 crystals, our DFT code and VASP agreed within 0.05 eV on a centre and 1 point on a share nine times in ten, but another choice of orbitals often changes a share by 10 to 60% of itself, and typically moves a centre by 0.1 eV, or by 0.3 for an early metal's d and 0.7 for a metal's p."}, "notes": ["Our DFT code projects the states on free atoms' orbitals, made orthogonal by Löwdin's method, and our own script averages over energy, so counts and shares are approximate.", "A shell's centre is the mean energy of the middle 80% of its filled states, over all its element's atoms, and its marks are the means around their 10% and 90% points. Its count includes its share of the bonds, so a formally empty shell has one too.", "Energies are from the Fermi level, and states are counted down to −17 eV. A shell may have gaps between its marks, so its centre is a mean and needn't be a level. Weight in a distant band can pull a mark far out, and the centre too.", "Densities of states are of both spins, and are converged to about 5%, except beside narrow peaks and in dips. Those at the Fermi level are averaged over about 0.1 eV, so beside a steep edge they take in its tail.", "The rest of the states lies in shells that aren't named, such as most elements' outer s, or in no orbital, as between the atoms. Most metals' empty p shells aren't projected on, so their neighbours' counts and shares take in part of that weight.", "These states are calculated without spin–orbit coupling, which would split Hf 5d and Se 4p."], "values": {"filled_shells": {"Ga 4s": {"electrons_per_atom": 1.8, "centre_eV": -4.56, "lower_mark_eV": -8.4, "upper_mark_eV": -1.3}, "Ga 4p": {"electrons_per_atom": 1.2, "centre_eV": null, "lower_mark_eV": null, "upper_mark_eV": -3.5}, "Hf 5d": {"electrons_per_atom": 2.8, "centre_eV": null, "lower_mark_eV": null, "upper_mark_eV": -1.5}, "Se 4p": {"electrons_per_atom": 4.5, "centre_eV": -3.86, "lower_mark_eV": -5.7, "upper_mark_eV": -2.2}}, "states_at_the_fermi_level_per_eV_per_atom": 0.31, "mean_states_per_eV_per_atom_in_ranges_from_the_fermi_level": {"−1.5 to 0 eV": 0.11, "−0.3 to 0 eV": 0.23, "0 to 0.3 eV": 0.35, "0 to 1.5 eV": 0.49}, "shares_at_the_fermi_level_percent": {"Hf 5d": 73, "Se 4p": 17, "Ga 4s": 2, "Ga 4p": 1, "the rest": 7}, "states_at_the_fermi_level_per_eV_per_atom_of_its_element": {"Ga 4s": 0.062, "Ga 4p": 0.021, "Hf 5d": 0.74, "Se 4p": 0.088}}, "structure": {"cell": {"a": 7.459, "c": 20.822}, "sites": [["Ga", "3a", 0, 0, 0], ["Hf", "3b", 0, 0, 0.5], ["Hf", "9d", 0.5, 0, 0.5], ["Se", "6c", 0, 0, 0.2424], ["Se", "18h", 0.1657, 0.8343, 0.5767]], "relaxed_in": "r²SCAN+rVV10", "starting_structure": "a calculated one from the Alexandria database"}, "ground_state": {"method": "r²SCAN+rVV10", "program": "our DFT code", "energy_above_hull_meV_per_atom": 66, "magnetic_order": "none"}, "notes_on_the_results": {"notes": ["Part of Ga 4p lies far down, among the s bands, which pull its lower mark down to −14.3 eV, and can pull its centre too, which comes out at −7.00 eV, so neither is given as a value.", "Part of Hf 5d lies far down, among the s bands, which pull its lower mark down to −11.4 eV, and can pull its centre too, which comes out at −4.41 eV, so neither is given as a value.", "Within 1.5 eV of the Fermi level the density of states, per eV and atom and averaged over about 0.1 eV, is highest (0.73) at +0.80 eV. Within 1.5 eV of the Fermi level it is lowest (0.014) at −0.55 eV."]}, "run_times": {"this_property": ["Our DFT code, r²SCAN+rVV10 single point with density of states (13 atoms, 6×6×6 k-mesh, 11×11×11 k-mesh for the density of states): 52 s on 16 vCPUs (Intel Xeon)."]}}